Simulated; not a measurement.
{"material": "amorphous Al₂O₃", "defect": "Ti in place of Al", "method": "These results are calculated by density functional theory, in the hybrid HSE06 unless a key names another functional. The film is modelled by 6 periodic cells, with no surface, which were chosen from 8 for a low energy and a wide gap. First the learned potential PET-MAD-S 1.6 quenched them from the melt at about 60 K/ps, with springs to keep hot anions from pairing. r²SCAN then aged each by keeping whichever of over 100 local disturbances lowered it, and r²SCAN+rVV10 relaxed it to zero stress. Plain r²SCAN then relaxed its atoms once more. Each site is a random Al atom of a cell. The film only relaxes about the defect, and isn't melted or annealed with it, so an impurity that was there during growth may be bonded otherwise. Our plane-wave PAW DFT code relaxed each charge at fixed volume and spin, first in r²SCAN (500 eV) from distorted starts and from the neighbouring charges' structures, and then in HSE06 (450 eV) from the best of those, at the k-point (¼, ¼, ¼), with Γ too for the band edges. Spin–orbit coupling and zero-point motion are left out. Charged cells have Kumagai and Oba's correction, and vertical levels that of Gake et al., both in our own code, with the film's dielectric constants from perturbation theory in r²SCAN, at Γ in one to three of its cells.", "known_error": "In our tests, mostly on vacancies, H and main-group guests in oxides and nitrides, a site's thermodynamic level in HSE06 moved by 0.05 eV in VASP at the same structures (root mean square), by 0.2 in a cell four times as large, and by 0.2 with 60% more starts, which moved a mean of six sites by 0.1. Most hardly moved, and a few by 1 eV or more. Those starts moved HSE06's vertical levels by 0.4 eV, and formation energies in both HSE06 and r²SCAN by 0.2, apart from two sites in Si₃N₄. Where we compared them, HSE06's gaps of such cells lay from about 1.5 eV under measured ones (SiO₂ and AlN) to about 1 over (Nb₂O₅), so whether a level near an edge is in a real film's gap isn't settled.", "check_against_measurements": "In HSE06, eleven vertical levels in amorphous oxides were 0.9 eV from measured absorption, photoemission and detrapping energies (root mean square), which misses our bar of 0.6, though an absorption also has the attraction that these leave out. The error in a change was 1.2 eV, against 2.1 for predicting none. HSE06's thermodynamic levels in two silicate glasses failed against redox potentials in melts: under 80% of pairs were in order, and changes were worse than predicting none. A melt compensates each charge and these cells don't, and the errors follow the defect's charge, by about 1 eV for each unit.", "definitions": "A level is the Fermi level at which two relaxed charges are equal in energy, whatever barrier lies between them. A vertical level keeps the atoms of its first charge, and has no attraction between electron and hole. Each method's edges are its own highest filled and lowest empty levels of the same cell with nothing added. They can be tail states, and they and the film's own traps can lie on the miscoordinated atoms that a fast quench leaves. U is the level at which a charge gains an electron less that at which it loses one. It is given only at sites where every carrier is on or beside the defect, and the spin on the Ti changes in both steps with no bond between anions made or broken, so its mean needn't be the difference of the mean levels. A carrier counts as spread if under about half of it lies in a sphere of 15 atoms' volume. So small a cell can't hold a shallow, hydrogen-like state. A state with no unpaired electron is spin-restricted. Each method has its own state of each charge, which is the lowest that it found, except that one with a spread carrier has to be 0.7 eV lower to count, and one with a carrier trapped elsewhere 0.5 eV. Charges that weren't tried can be lower, as the film itself can trap further carriers. A bond is any contact within 0.45 Å of the covalent radii's sum that no third atom bridges at over 80°. Formation energies have the Fermi level at the method's own valence edge, and exchange atoms with ω-Ti and fcc Al. They leave out what the glass itself gained, where undoing the defect shows a gain. If the Ti held all the change, its formal valence would be the charge plus 3.", "charges_tried": ["+1", "0", "−1"], "sites": 6, "levels": [{"charges": "+1/0", "above_valence_edge_in_hse06_ev": {"mean": 3.31, "standard_deviation": 0.35, "sites": 6}, "below_conduction_edge_in_hse06_ev": {"mean": 2.15, "standard_deviation": 0.31, "sites": 6}, "above_valence_edge_by_site_in_hse06_ev": [3.52, 3.05, 3.93, 3.08, 3.15, 3.13], "above_valence_edge_in_r2scan_ev": {"mean": 2.74, "standard_deviation": 0.34, "sites": 6}}, {"charges": "0/−1", "above_valence_edge_in_hse06_ev": {"mean": 5.25, "standard_deviation": 0.29, "sites": 6}, "below_conduction_edge_in_hse06_ev": {"mean": 0.21, "standard_deviation": 0.28, "sites": 6}, "above_valence_edge_by_site_in_hse06_ev": [5.45, 4.91, 5.74, 5.14, 5.08, 5.19], "above_valence_edge_in_r2scan_ev": {"mean": 4.31, "standard_deviation": 0.34, "sites": 6}, "notes_on_hse06": ["At 1 of the 6 sites it lies above the conduction edge, so charge −1 is at best metastable."]}], "vertical_levels": [{"from_charge": "+1", "to_charge": "0", "above_valence_edge_in_hse06_ev": {"mean": 4.84, "standard_deviation": 0.46, "sites": 6}, "below_conduction_edge_in_hse06_ev": {"mean": 0.63, "standard_deviation": 0.38, "sites": 6}, "above_valence_edge_by_site_in_hse06_ev": [5.45, 4.51, 5.38, 4.43, 4.58, 4.68]}, {"from_charge": "0", "to_charge": "+1", "above_valence_edge_in_hse06_ev": {"mean": 1.76, "standard_deviation": 0.26, "sites": 6}, "below_conduction_edge_in_hse06_ev": {"mean": 3.71, "standard_deviation": 0.3, "sites": 6}, "above_valence_edge_by_site_in_hse06_ev": [1.63, 1.49, 2.23, 1.77, 1.79, 1.62]}, {"from_charge": "0", "to_charge": "−1", "above_valence_edge_in_hse06_ev": {"mean": 6.31, "standard_deviation": 0.22, "sites": 2}, "below_conduction_edge_in_hse06_ev": {"mean": -0.7, "standard_deviation": 0.13, "sites": 2}, "above_valence_edge_by_site_in_hse06_ev": [6.47, 6.16, null, null, null, null], "notes_on_hse06": ["At 2 of the 6 sites it lies within the conduction band.", "At 4 of the 6 sites there is no value, as a carrier lay away from the defect, the orbital nearest the gap wasn't the defect's, the changed state wasn't found on it, or a calculation failed. The mean leaves such sites out."]}, {"from_charge": "−1", "to_charge": "0", "above_valence_edge_in_hse06_ev": {"mean": 3.47, "standard_deviation": 0.68, "sites": 6}, "below_conduction_edge_in_hse06_ev": {"mean": 1.99, "standard_deviation": 0.58, "sites": 6}, "above_valence_edge_by_site_in_hse06_ev": [4.15, 3.54, 4.37, 2.82, 2.71, 3.25]}], "u_by_charge_in_hse06_ev": {"0": {"mean": 1.94, "standard_deviation": 0.1, "sites": 6}}, "states_in_hse06": [{"charge": "+1", "sites_where_it_is_the_lowest_of_the_charges_tried_somewhere_in_the_gap": 6, "sites_by_unpaired_electrons": {"0": 6}, "bonds_of_the_added_Ti": {"O": {"mean_number": 5.0, "mean_length_angstrom": 1.93}}, "formation_energy_in_r2scan_ev": {"mean": -1.69, "standard_deviation": 0.26, "sites": 6}}, {"charge": "0", "sites_by_where_its_carriers_lie": {"on or beside the defect": 6}, "sites_where_it_is_the_lowest_of_the_charges_tried_somewhere_in_the_gap": 6, "sites_by_unpaired_electrons": {"1": 6}, "sites_by_element_with_most_spin": {"Ti": 6}, "spin_on_the_added_Ti_where_the_state_has_unpaired_electrons": {"mean": 0.89, "standard_deviation": 0.01, "sites": 6}, "bonds_of_the_added_Ti": {"O": {"mean_number": 5.0, "mean_length_angstrom": 2.02}}, "formation_energy_in_r2scan_ev": {"mean": 1.06, "standard_deviation": 0.2, "sites": 6}}, {"charge": "−1", "sites_by_where_its_carriers_lie": {"on or beside the defect": 6}, "sites_where_it_is_the_lowest_of_the_charges_tried_somewhere_in_the_gap": 5, "sites_by_unpaired_electrons": {"2": 4, "0": 2}, "sites_by_element_with_most_spin": {"Ti": 4}, "spin_on_the_added_Ti_where_the_state_has_unpaired_electrons": {"mean": 1.6, "standard_deviation": 0.13, "sites": 4}, "bonds_of_the_added_Ti": {"O": {"mean_number": 4.7, "mean_length_angstrom": 2.06}}, "formation_energy_in_r2scan_ev": {"mean": 5.36, "standard_deviation": 0.48, "sites": 6}}], "film": {"cells": 6, "atoms_in_a_cell": {"Al": 44, "O": 66}, "atoms_of_all_its_cells_by_number_of_bonds_in_r2scan": {"Al": {"4": 123, "5": 122, "6": 19}, "O": {"2": 13, "3": 342, "4": 41}}, "density_in_r2scan_rvv10_g_per_cm3": 3.18, "static_dielectric_constant_in_r2scan": 7.95, "electronic_dielectric_constant_in_r2scan": 2.79, "gap_in_hse06_ev": 5.46, "gap_in_r2scan_ev": 4.36, "cells_found_to_trap_one_hole_stably_with_nothing_added_in_hse06": "6 of 6", "level_of_that_hole_above_valence_edge_in_hse06_ev": {"mean": 0.62, "standard_deviation": 0.25, "sites": 6}, "cells_found_to_trap_one_electron_stably_with_nothing_added_in_hse06": "0 of 6"}, "run_times": ["a batch of r²SCAN relaxations in our DFT code, 75 runs (110 atoms): 11 to 484 s each on 16 vCPUs (AMD EPYC).", "a batch of r²SCAN single points in our DFT code, 6 runs (110 atoms): 9 to 12 s each on 16 vCPUs (AMD EPYC).", "a batch of HSE06 relaxations in our DFT code, 31 runs (110 atoms): 41 to 910 s each on 16 vCPUs (AMD EPYC).", "a batch of HSE06 single points in our DFT code, 12 runs (110 atoms): 19 to 721 s each on 16 vCPUs (AMD EPYC)."]}